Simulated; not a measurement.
{"material": "an amorphous solid of 66.8% SiO₂, 33.2% Li₂O by moles", "nominal_atomic_percent": {"Li": 22.13, "O": 55.6, "Si": 22.27}, "how_its_cells_were_made": "The learned potential PET-MAD-S 1.6 cooled 6 melts of about 100 atoms (starting temperature 3200 to 4200 K) at 89 to 120 K/ps, with its pressure corrected to DFT's, to 45% of their starting temperature, and then to 300 K in a few ps. VASP, in r²SCAN+rVV10 without spin, then relaxed each glass's atoms and volume at 0 K. Springs kept the hot anions from pairing. So fast a quench leaves more disorder than a real glass has, and the composition may really crystallise or unmix.", "cell": "Number 1 of 6. One cell's values scatter about the glass's.", "atoms_in_the_cell": {"Li": 22, "O": 55, "Si": 22}, "structure": {"method": "A learned potential's quench, last relaxed in r²SCAN+rVV10 by our DFT code.", "cubic_cell_side_angstrom": 10.569, "positions_angstrom": {"Li": [[8.31, 6.15, 5.47], [7.73, 8.98, 2.35], [7.77, 1.32, 3.51], [6.72, 1.54, 8.76], [10.18, 10.45, 5.13], [7.67, 3.94, 7.04], [0.14, 4.69, 4.13], [3.77, 8.59, 0.06], [8.87, 2.63, 8.9], [0.12, 4.03, 7.91], [2.56, 5.74, 2.81], [2.22, 5.04, 6.9], [9.12, 6.72, 3.1], [6.25, 3.43, 1.23], [6.73, 5.08, 3.02], [3.17, 0.53, 7.92], [6.21, 0.52, 0.8], [3.17, 8.08, 7.37], [1.38, 2.63, 9.93], [8.54, 9.88, 9.15], [3.6, 0.89, 0.54], [1.3, 6.82, 8.31]], "O": [[6.33, 8.49, 5.88], [8.3, 4.64, 0.33], [2.96, 2.11, 6.61], [1.98, 1.63, 1.76], [3.1, 1.89, 9.56], [2.33, 8.16, 9.17], [2.0, 10.02, 0.37], [4.87, 6.6, 4.88], [5.31, 5.11, 1.58], [9.0, 2.54, 1.57], [0.57, 1.15, 6.3], [7.4, 6.85, 3.98], [9.02, 7.96, 1.56], [3.35, 9.61, 3.7], [5.73, 8.63, 3.26], [7.81, 0.24, 1.9], [4.3, 4.32, 9.76], [7.95, 2.19, 7.29], [2.73, 5.52, 0.83], [5.3, 2.35, 5.35], [5.43, 0.63, 3.49], [1.29, 10.42, 8.41], [1.69, 4.15, 3.07], [1.82, 6.86, 6.52], [4.06, 4.46, 6.29], [10.3, 0.55, 0.83], [10.16, 6.56, 4.96], [0.55, 6.71, 0.53], [9.34, 10.56, 7.58], [8.92, 4.54, 8.33], [6.71, 5.72, 9.11], [10.36, 8.9, 9.91], [6.57, 2.98, 3.1], [9.37, 4.88, 2.75], [4.72, 6.57, 7.54], [5.55, 2.08, 10.51], [5.11, 2.61, 7.98], [8.15, 1.03, 9.99], [6.8, 10.54, 7.4], [4.68, 6.88, 10.2], [6.25, 8.35, 8.57], [0.98, 3.82, 6.08], [8.39, 0.5, 5.14], [0.35, 4.1, 0.59], [3.93, 2.74, 3.05], [0.98, 9.01, 5.19], [0.09, 2.2, 8.68], [8.94, 6.89, 9.63], [4.27, 9.64, 7.32], [1.76, 1.85, 4.29], [6.68, 5.22, 6.22], [1.43, 5.12, 9.03], [4.6, 9.98, 1.29], [1.87, 7.36, 3.76], [0.94, 9.86, 2.77]], "Si": [[1.87, 9.01, 3.8], [8.08, 0.74, 6.67], [8.75, 1.07, 0.91], [0.14, 0.86, 7.84], [0.96, 7.28, 5.25], [4.33, 5.42, 0.39], [5.63, 6.88, 8.87], [1.29, 5.35, 0.03], [4.4, 2.88, 6.55], [9.45, 4.09, 1.39], [4.75, 9.87, 2.88], [1.34, 9.31, 9.59], [5.81, 9.26, 7.22], [2.31, 2.71, 3.02], [5.32, 2.25, 3.72], [6.12, 7.63, 4.5], [8.27, 5.43, 9.46], [4.46, 2.72, 9.52], [5.18, 5.68, 6.21], [1.53, 2.37, 5.81], [9.79, 7.61, 0.25], [1.13, 0.26, 1.5]]}}, "density": {"method": "The volume that VASP's r²SCAN+rVV10 gave after the learned potential's quench.", "known_error": "It was 4% from the measured density (root mean square) in 45 oxide glasses and dense films.", "g_per_cm3": 2.32}, "thermal_conductivity": {"method": "Calculated by the harmonic theory of Allen and Feldman, in r²SCAN+rVV10 without spin, by our plane-wave PAW DFT code. That relaxed the cell's atoms again at its volume, to 0.003 eV/Å, and found its force constants by perturbation theory, at 500 eV and Γ. They were interpolated to 4×4×4 wavevectors, with the long-ranged forces of the Born charges. A mode's diffusivity sums its couplings to the others by the heat flux, and we gave that sum's delta function a Gaussian's standard deviation of 1.4 meV, which is four spacings of the lower half of the modes. The modes have Bose–Einstein statistics, and the structure is frozen at every temperature. Anharmonicity, the long free paths of sound waves, any electrons' heat and a film's interfaces are left out.", "known_error": "It usually reads low, and it failed its check on films. For about 55 bulk oxide glasses at room temperature, it gave a median 0.8 of the measured value, and 0.65 to 1.1 for eight in ten. About a quarter of those were measured as diffusivities, which we multiplied by our own heat capacities. For 19 oxide and nitride films the median was 0.8 too, but that range was 0.5 to 1.6, and it predicted the changes between one laboratory's films no better than assuming none. In–Zn and In–Ga–Zn oxides read 0.45 to 0.75, and no oxide of Hf or Zr could be checked. Other temperatures are nearly unchecked, and the cold values can be much lower still, as Si₃N₄'s was at 100 K.", "at_300_k_w_per_m_k": 1.01, "along_x_y_and_z_at_300_k_w_per_m_k": [0.98, 1.06, 0.993], "by_temperature_w_per_m_k": {"100 K": 0.457, "150 K": 0.671, "200 K": 0.823, "250 K": 0.931, "300 K": 1.01, "400 K": 1.12, "500 K": 1.18, "600 K": 1.22}}, "dielectric_response": {"method": "Perturbation theory in r²SCAN+rVV10 by our DFT code, on a shifted 2×2×2 mesh, with the ions' part from the harmonic modes at Γ. One soft mode can dominate that part in a cell.", "known_error": "These weren't themselves checked against measurements. In 356 oxide cells both constants were a median 2% above those of a method in VASP, whose static constant erred by about 25% against measured oxides. That one was 1.6 to 1.8 times too high for five of nine films with much La or Zr, and only 0.4 to 0.6 of the four highest measured constants, those of Nb₂O₅, SrTa₂O₆, LaLuO₃ and a bismuth borate.", "electronic_dielectric_constant": 2.37, "static_dielectric_constant": 6.61, "mean_born_charges_e": {"Li": 1.05, "O": -1.63, "Si": 3.03}}, "run_times": ["r²SCAN+rVV10 relaxation, perturbation theory with a field and Allen–Feldman sums in our DFT code (99 atoms): 311 s on 16 vCPUs (AMD EPYC)."]}